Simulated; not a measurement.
{"formula": "C4H6CdO6", "space_group": "P-1", "property": "one free layer's structure and bands, and the energy to peel it off the crystal", "method": {"name": "r²SCAN+rVV10, with HSE06 for the gap that is marked so", "program": "dft", "known_error": "In our tests its exfoliation energies lay within the wide scatter of measurements for three crystals and 35% under the one measurement for a fourth, the gaps of 11 monolayers were on average a fifth narrower than tunnelling spectra give on a substrate (which itself narrows them), and the ionisation energies of three dichalcogenides were within 0.15 eV of the usual values on a substrate, so that with the narrow gaps their affinities came out 0.4 to 0.6 eV too large, while wide-gap BN's ionisation energy was 1.5 eV too small. Those tests were all without HSE06."}, "notes": ["Energies are for each Å² that the layer has in the crystal.", "The layers touch through hydrogen atoms and may be held by hydrogen bonds, which hold none of the crystals in our tests.", "Here k is in the reciprocal vectors of the layer's cell.", "The layer's values leave out spin–orbit coupling.", "The shortest contact between the crystal's layers is H–O.", "The layer was relaxed with about 14 Å of vacuum between its images, keeping its symmetry, and wasn't tested for distortions or unstable vibrations.", "The space group and the ground state are the bulk crystal's, as are the sizes of the errors in the later notes, though their warnings about the method hold for the layer too.", "The remaining notes are on the crystal's structure and ground state.", "The gap in r²SCAN+rVV10 is typically 20 to 30% too narrow, by our tests."], "caution": "Some of these results are doubtful; see the notes after them.", "structure": {"free_layer": {"layer_group_in_its_standard_setting": "p-1", "cell": {"a": 8.243, "b": 12.174, "gamma": 109.1}, "columns": ["element", "x", "y", "height_Å"], "atoms": [["Cd", 0.9332, 0.8484, -0.672], ["Cd", 0.0669, 0.1516, 0.672], ["H", 0.1423, 0.8948, -2.994], ["H", 0.1286, 0.0162, -2.55], ["H", 0.1736, 0.2098, -2.243], ["H", 0.3167, 0.1728, -1.65], ["H", 0.072, 0.4992, -1.414], ["H", 0.6303, 0.1227, -0.167], ["H", 0.3697, 0.8773, 0.167], ["H", 0.928, 0.5008, 1.414], ["H", 0.6833, 0.8272, 1.65], ["H", 0.8264, 0.7902, 2.243], ["H", 0.8714, 0.9839, 2.55], ["H", 0.8577, 0.1052, 2.994], ["C", 0.03, 0.4684, -0.416], ["C", 0.7067, 0.9669, -0.408], ["C", 0.5822, 0.0285, -0.139], ["C", 0.0434, 0.3543, -0.028], ["C", 0.9566, 0.6457, 0.028], ["C", 0.4178, 0.9715, 0.139], ["C", 0.2933, 0.0331, 0.408], ["C", 0.97, 0.5316, 0.416], ["O", 0.0673, 0.9308, -2.579], ["O", 0.2372, 0.1565, -2.393], ["O", 0.0052, 0.6879, -1.119], ["O", 0.1052, 0.3011, -0.874], ["O", 0.8611, 0.0276, -0.67], ["O", 0.6604, 0.8574, -0.366], ["O", 0.3396, 0.1426, 0.366], ["O", 0.1389, 0.9724, 0.67], ["O", 0.8948, 0.6989, 0.874], ["O", 0.9948, 0.3121, 1.119], ["O", 0.7628, 0.8435, 2.393], ["O", 0.9327, 0.0692, 2.579]], "relaxed_in": "r²SCAN+rVV10"}, "bulk_crystal": {"cell": {"a": 6.531, "b": 7.634, "c": 7.623, "alpha": 69.29, "beta": 90.03, "gamma": 68.73}, "sites": [["Cd", "2i", 0.1564, 0.3216, 0.3915], ["H", "2i", 0.146, 0.7795, 0.028], ["H", "2i", 0.167, 0.7858, 0.7227], ["H", "2i", 0.2385, 0.5496, 0.8503], ["H", "2i", 0.4342, 0.832, 0.4088], ["H", "2i", 0.4224, 0.6433, 0.5741], ["H", "2i", 0.4869, 0.2046, 0.8526], ["C", "2i", 0.0344, 0.9044, 0.0619], ["C", "2i", 0.0438, 0.1528, 0.7521], ["C", "2i", 0.3551, 0.1883, 0.1188], ["C", "2i", 0.4658, 0.0989, 0.9834], ["O", "2i", -0.0176, 0.6616, 0.3302], ["O", "2i", 0.1376, 0.0263, 0.6789], ["O", "2i", 0.1884, 0.652, 0.7189], ["O", "2i", 0.2906, 0.3777, 0.0749], ["O", "2i", 0.324, 0.0755, 0.2756], ["O", "2i", 0.48, 0.3128, 0.5129]], "relaxed_in": "r²SCAN+rVV10", "starting_structure": "a measured one from the Crystallography Open Database"}}, "values": {"exfoliation_energy_meV_per_Å2": null, "exfoliation_energy_without_relaxing_the_layer_meV_per_Å2": 42.0, "layer_band_gap_eV": null, "layer_spacing_in_the_crystal_Å": 2.99, "shortest_contact_between_layers_Å": 1.64}, "ground_state": {"method": "r²SCAN+rVV10", "program": "dft", "energy_above_hull_meV_per_atom": 127, "magnetic_order": "none"}, "notes_on_the_results": {"notes": ["As the free layer relaxes it breaks or forms bonds (Cd–O goes from 2.28 to 3.36 Å), so it's no longer the crystal's layer. The state of the free layer is in doubt, since its cell was still changing at our limit on its steps. So the relaxed layer's figures are unreliable, and none is given as a value. Its structure is given as its runs left it.", "The layer changes its shape when it's freed, with atoms moving by up to 2.4 Å.", "The layer's gap comes out indirect, with its valence top at k = (0.5, 0) and its conduction bottom at k = (0, 0.5), but by under 0.1 eV, too little for the method to settle.", "In HSE06, by the DFT code, at the same positions and without spin–orbit coupling, the layer's gap is 4.22 eV, direct or nearly so. The crystal's gap in HSE06 is 4.31 eV."]}, "run_times": {"this_property": ["r²SCAN+rVV10 single point, 5 runs (34 atoms): from 9 s (54 k-points) to 13 s (6 k-points, cell with vacuum) on 16 vCPUs (AMD EPYC), summing to 56 s.", "r²SCAN+rVV10 relaxation in a fixed cell, 12 runs (34 atoms, 6 k-points, cell with vacuum): from 21 s (6 steps) to 80 s (22 steps) on 16 vCPUs (AMD EPYC), summing to 7.6 min.", "r²SCAN+rVV10 single point with band energies, 2 runs (34 atoms, 6 k-points, cell with vacuum): 43 s (bands at 61 k-points) and 55 s (bands at 59 k-points) on 16 vCPUs (AMD EPYC).", "HSE06 single point with band energies (34 atoms, 4 k-points, bands at 2 k-points, cell with vacuum): 38 s on 32 vCPUs (AMD EPYC).", "HSE06 single point with band energies (34 atoms, 18 k-points, bands at 4 k-points): 31 s on 16 vCPUs (AMD EPYC).", "Together these used 3.2 vCPU-hours."]}}